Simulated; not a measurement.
{"step": "CoI2* → CoI* + I*", "face": "CoAl(110)", "about": "Part of a network of reactions for the thermal atomic layer deposition of CoAl on itself. The slab was cut from the crystal at rev-vdW-DF2's lattice (a = 2.839 Å), and is 6.2 Å thick, with its lowest 50% of atoms held and Al and Co outermost. It's the face that NiAl and RhAl have lowest in rev-vdW-DF2, and its surface energy is 5% above that of CoAl's own lowest, (210), at the middle of the film's range of chemical potentials. In rev-vdW-DF2's tests of this slab with Cl, CO and an adatom, a finer k-mesh than the energies' moved an energy of adsorption by up to 0.02 eV (0.8%), a wider cell (where the site was the same) by 0.006 eV (0.3%), and more held layers by 0.04 eV (1.9%), where the percentages are of those energies' mean size. The clean slab has no moment in rev-vdW-DF2, but r²SCAN+rVV10 has a magnetic state that is 41 meV an atom lower, which isn't used.", "method": "Plane-wave PAW DFT in our DFT code. rev-vdW-DF2 made the structures and vibrations, from starts that learned potentials proposed, and r²SCAN+rVV10, optB88-vdW and RPBE are single points on those structures. optB88-vdW is close kin to rev-vdW-DF2, so their agreement shows little, and RPBE has no dispersion, so it binds large fragments too weakly. A star marks what is adsorbed. Each fragment is alone in its cell on a clean face, where a film that grows is crowded and rough. Energies are electronic, with no zero-point energy unless they say so. The slab is Al32Co32, with its lowest 32 atoms held, in a cell of 0.91 nm² by 22.5 Å, with a dipole correction. Its k-mesh is 2×2 shifted for structures and 3×3 shifted for energies, which are extrapolated from a Gaussian smearing of 0.2 eV. Each energy had a search for lower electronic states. rev-vdW-DF2's also tested for a magnet, and the other methods have spin only where it found one. Wavenumbers are with the slab held still, so by the reduced mass the stretch of a bond to one of its atoms is too low, by up to about half where that atom is much the lighter. Reactants and products are each at their lowest found, and apart, from runs that aren't among those timed here. Atoms count as bonded within 1.22 times the sum of their covalent radii plus 0.1 Å, and hollows of different stacking aren't told apart.", "search": "The learned potential PET-MAD began 18 scans and 40 guesses with the bonds half made, and refined the lowest, which it also tried at 24 other places. Another learned potential climbed from 32 copies of the lowest tops. DFT tried 4 of the lowest paths, and a lower one may exist. Moves between sites and conformers are taken to be faster than the step. One calculator jumped between all these structures, which is the likely cause of any warning on its trajectory's energy.", "known_errors": ["Against 15 barriers of small molecules on Ru, Rh, Ir and NiAl, derived from measurements (three are those of functionals that match molecular beams, one of them RPBE), the mean absolute error was 0.41 eV (46% of the mean size) in rev-vdW-DF2, 0.50 (55%) in r²SCAN+rVV10, 0.35 (39%) in optB88-vdW and 0.16 (18%) in RPBE. On average rev-vdW-DF2 put the 7 from the gas 0.56 eV (77%) too low, the 5 splittings on the surface 0.29 eV (31%) too low and the 3 recombinations 0.28 eV (22%) too high. In rev-vdW-DF2, 29 differences between them of over 0.2 eV (0.87 on average) were 58% off, and 86% had the right sign. So rev-vdW-DF2 missed our pass mark (0.2 eV and 25%, with differences under 50% off and 85% right in sign). RPBE met it. Trends between faces are barely tested. No measured case had a halogen, a precursor or a large ligand, or was on Mo or a silicide.", "In all 26 whole reactions that were checked against tabulated enthalpies (of metal halides, carbonyls and RuO₄), all four methods put the way from the gaseous precursor to the film too far uphill, by a mean 1.6 to 1.9 eV a molecule (47% to 57% of the mean size). Their spread doesn't show this error, and how it's shared among the steps is unknown.", "A random 162 steps were searched again on PET-MAD alone, about three times as hard and from another seed. In rev-vdW-DF2 its top was over 0.1 eV lower (about 14% of a typical barrier) in 24, and that much higher in 11. Only 10 of the lower ones were converged saddles that lead to the products, and those were at most 0.5 eV lower.", "As a test of the program alone, VASP made r²SCAN+rVV10 single points on the same structures for 1099 steps of smaller fragments without spin. Its barriers differed from our DFT code's by a mean 0.004 eV (0.6% of their mean size), and by at most 0.03."], "outcome": "The top is a saddle that was converged on DFT's forces, with a negative curvature along its mode. DFT relaxations from its two sides gave the structures before and after it. Those could stop at 0.05 eV/Å, so either may be a shelf and no true minimum.", "top_above_the_reactants_eV": {"rev-vdW-DF2": 0.41, "optB88-vdW": 0.35, "RPBE": 0.28}, "reaction_energy_eV": {"rev-vdW-DF2": -0.15, "optB88-vdW": -0.15, "RPBE": -0.21, "signs": "agree"}, "rates": {"about": "By transition-state theory, at kT/h over the highest in free energy of the top and the two sides, with no tunnelling, diffusion or count of equivalent paths. Where two fragments meet, a constant is per site, and is to be multiplied by both coverages. The adsorbate's atoms vibrate harmonically on a rigid slab, with imaginary modes and those under 50 cm⁻¹ raised to that, which understates the entropy of what is loosely bound.", "°C": [200, 300, 400], "forward": {"rev-vdW-DF2_zero_point_change_to_the_top_eV": -0.01, "rev-vdW-DF2_prefactor_over_the_top_at_300_°C_per_s": "3.1e+12", "log10_rate_constant_per_s": {"rev-vdW-DF2": [8.2, 9.0, 9.5], "r²SCAN+rVV10": [7.6, 8.4, 9.1], "optB88-vdW": [8.9, 9.5, 10.0], "RPBE": [9.6, 10.1, 10.5], "range": [2.0, 1.7, 1.4], "range_without_RPBE": [1.3, 1.1, 0.9]}}, "backward": {"rev-vdW-DF2_zero_point_change_to_the_top_eV": 0.0, "rev-vdW-DF2_prefactor_over_the_top_at_300_°C_per_s": "1.9e+12", "log10_rate_constant_per_s": {"rev-vdW-DF2": [6.4, 7.4, 8.1], "r²SCAN+rVV10": [5.9, 7.0, 7.8], "optB88-vdW": [7.0, 7.9, 8.6], "RPBE": [7.1, 8.0, 8.7], "range": [1.2, 1.0, 0.9], "range_without_RPBE": [1.1, 0.9, 0.8]}}}, "in_rev-vdW-DF2": {"apart": {"CoI2*": "Co to 2 Al and 2 Co; I to 2 Al and 2 Co (×2)", "CoI*": "Co to 2 Al and 2 Co; I to 2 Al and 2 Co", "I*": "I to 2 Al and 2 Co"}, "along_the_path": {"before": {"eV_against_the_top_on_the_structures_mesh": -0.33, "parting_Co1–I3_Å": 2.53, "bonded": "Co to 2 Al and 2 Co; I to 2 Al and 2 Co (×2)"}, "top": {"eV_against_the_top_on_the_structures_mesh": 0.0, "parting_Co1–I3_Å": 3.95, "bonded": "Co to 2 Al and 1 Co; I to 1 Al and 1 Co; I to 2 Al and 2 Co"}, "after": {"eV_against_the_top_on_the_structures_mesh": -0.45, "parting_Co1–I3_Å": 4.85, "bonded": "Co to 2 Al and 2 Co; I to 2 Al and 2 Co (×2)"}}, "at_the_top": {"bonds_to_the_slab_Å": {"Co1–Co(s)": [2.11], "Co1–Al(s)": [2.47, 2.7], "I2–Co(s)": [2.65], "I2–Al(s)": [3.22], "I3–Co(s)": [2.61, 2.64], "I3–Al(s)": [2.9, 3.13]}, "own_bonds_Å": {"Co1–I2": 2.57}, "bader_charge_e": -0.9, "bader_charges_e": {"Co1": -0.21, "I2": -0.32, "I3": -0.37}, "work_function_eV": {"clean": 5.0, "with_it": 4.6}, "d_band_centre_of_the_bonded_atoms_when_clean_eV": -0.72, "moment_of_the_cell_μB": 2.32, "largest_move_of_a_slab_atom_Å": 0.15, "wavenumbers_cm-1": "33i 37 56 65 79 89 118 161 233", "structure_Å": "Co1 0.00 0.00 1.66; I2 -1.79 -1.65 2.47; I3 1.90 -3.43 2.10; Al(s) 0.13 -2.06 -0.09; Al(s) 1.85 0.14 0.02; Co(s) -0.74 0.26 -0.30; Co(s) -2.31 -2.10 -0.10; Al(s) 3.49 -4.55 -0.05; Co(s) 2.58 -2.20 -0.13; Co(s) 0.97 -4.40 -0.14"}}, "doubts": ["Some of these results are doubtful; see the notes after them."], "notes_on_the_results": {"doubts": ["CoI2* has a moment, but r²SCAN+rVV10 would make the whole slab a magnet. So that method ran without spin, and its energy includes rev-vdW-DF2's change with spin, of -0.13 eV.", "CoI* has a moment, but r²SCAN+rVV10 would make the whole slab a magnet. So that method ran without spin, and its energy includes rev-vdW-DF2's change with spin, of -0.58 eV.", "CoI* had the program's warning on its electronic state: unconfirmed state.", "The top has a moment, but r²SCAN+rVV10 would make the whole slab a magnet. So that method ran without spin, and its energy includes rev-vdW-DF2's change with spin, of -0.39 eV."]}, "run_times": ["a search for a fragment's poses with the learned potential PET-MAD (67 atoms): 288 s on 16 vCPUs (AMD EPYC).", "a search for a step's saddles with the learned potential PET-MAD (67 atoms): 424 s on 16 vCPUs (Intel Xeon).", "rev-vdW-DF2 search for a saddle and its ends in our DFT code, with the learned potential PET-MAD choosing the steps, 2 runs (67 atoms): 1,079 to 2,171 s each on 16 vCPUs (AMD EPYC).", "rev-vdW-DF2 relaxation of a slab in our DFT code (64 atoms): 17 s on 16 vCPUs (AMD EPYC).", "rev-vdW-DF2 single point on a slab in our DFT code, with a search for lower electronic states, 4 runs (64 to 67 atoms): 11 to 501 s each on 16 vCPUs (AMD EPYC, Intel Xeon).", "r²SCAN+rVV10 single point on a slab in our DFT code, with a search for lower electronic states, 2 runs (64 to 67 atoms): 62 to 146 s each on 16 vCPUs (AMD EPYC).", "optB88-vdW single point on a slab in our DFT code, with a search for lower electronic states, 2 runs (64 to 67 atoms): 23 to 556 s each on 16 vCPUs (AMD EPYC).", "RPBE single point on a slab in our DFT code, with a search for lower electronic states, 2 runs (64 to 67 atoms): 15 to 521 s each on 16 vCPUs (AMD EPYC).", "searches for saddles and their ends with a learned potential, and not DFT (67 atoms): 21 s on one shared H100.", "rev-vdW-DF2 force constants of an adsorbate by finite differences in our DFT code (67 atoms): 396 s on 16 vCPUs (AMD EPYC)."]}